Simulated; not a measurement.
{"formula": "AgZnInF6", "space_group": "P-31c", "property": "phonon spectrum", "method": {"name": "harmonic phonons by finite displacements in r²SCAN", "program": "The DFT code for the forces and phonopy 4.13 for the interpolation, with our own scripts for the force constants and sums", "known_error": "In our tests of r²SCAN on insulators without moments, the highest optical frequency at Γ, without any longitudinal shift, was typically 1.3% from the measured one (91 crystals) and the entropy at 298 K 1.2% (62), with nine in ten within about 6 and 4%, but one soft polar mode was 30% too low."}, "notes": ["The force constants are from frozen waves at 4 distinct wavevectors, on a superlattice that is at least 11 Å across.", "The LO–TO splitting is from Born charges and ε∞ found by perturbation theory with r²SCAN.", "The optical frequencies at Γ are without the shift of the longitudinal modes.", "The sums over the modes are given whether or not the crystal survives to each temperature, and leave out anharmonicity and thermal expansion.", "An instability between the calculated wavevectors could be missed, as could a weak one to a uniform strain.", "The Debye temperature is that of a Debye spectrum with the same mean frequency, and can lie far from the usual one, which rests on the sound waves.", "The dispersion's lines are in the reciprocal axes of the conventional cell, and run from Γ up to the wave that doubles the primitive cell. A point with * is interpolated, which is least sure for the lowest branches, and can make a real mode imaginary. At ζ = 0 the longitudinal modes have their shift for that direction.", "The remaining notes are on the crystal's structure and ground state.", "r²SCAN puts Cu's and Ag's filled d levels too high, so such a compound's gap is typically 1 to 2 eV too narrow, and can close."], "values": {"has_imaginary_modes": false, "highest_frequency_cm-1": 492, "optical_frequencies_at_gamma_cm-1": [45, 45, 64, 68, 72, 72, 84, 94, 96, 97, 97, 101, 101, 118, 118, 166, 169, 171, 171, 183, 184, 185, 185, 215, 215, 215, 215, 238, 238, 252, 252, 319, 340, 340, 342, 342, 346, 346, 356, 356, 356, 411, 411, 418, 441, 441, 449, 449, 471, 476, 476], "highest_longitudinal_frequency_at_gamma_cm-1": 492, "frequencies_at_zone_boundary_cm-1": {"A": [27, 27, 27, 27, 44, 44, 88, 88, 88, 88, 90, 90, 95, 95, 108, 108, 108, 108, 167, 167, 179, 179, 179, 179, 184, 184, 215, 215, 215, 215, 246, 246, 246, 246, 340, 340, 340, 340, 351, 351, 351, 351, 358, 358, 411, 411, 445, 445, 445, 445, 470, 470, 476, 476], "M": [27, 33, 43, 51, 64, 67, 70, 70, 71, 76, 80, 99, 113, 117, 122, 129, 129, 132, 134, 148, 163, 165, 168, 173, 173, 179, 203, 218, 219, 220, 259, 264, 270, 272, 304, 317, 334, 336, 360, 360, 370, 376, 380, 388, 407, 411, 413, 413, 449, 457, 461, 473, 479, 481], "L": [39, 39, 42, 42, 58, 58, 68, 68, 78, 78, 90, 90, 115, 115, 126, 126, 129, 129, 140, 140, 165, 165, 170, 170, 177, 177, 211, 211, 219, 219, 256, 256, 279, 279, 308, 308, 335, 335, 360, 360, 363, 363, 397, 397, 409, 409, 411, 411, 449, 449, 471, 471, 478, 478]}, "dispersion_cm-1": {"(ζ, 0, 0)": {"ζ = 0": [0, 0, 0, 45, 45, 64, 68, 72, 72, 84, 94, 96, 97, 100, 101, 104, 118, 118, 166, 169, 171, 183, 184, 185, 185, 192, 215, 215, 215, 215, 238, 238, 252, 259, 319, 340, 340, 342, 346, 346, 354, 356, 356, 404, 411, 411, 418, 441, 441, 449, 471, 476, 476, 492], "ζ = 1/4*": [21, 33, 37, 47, 57, 65, 68, 72, 73, 81, 91, 93, 98, 107, 107, 108, 123, 123, 150, 158, 171, 174, 175, 182, 190, 194, 204, 210, 214, 217, 251, 254, 262, 264, 311, 331, 338, 340, 350, 354, 357, 363, 372, 394, 410, 413, 414, 438, 446, 450, 460, 475, 477, 487], "ζ = 1/2": [27, 33, 43, 51, 64, 67, 70, 70, 71, 76, 80, 99, 113, 117, 122, 129, 129, 132, 134, 148, 163, 165, 168, 173, 173, 179, 203, 218, 219, 220, 259, 264, 270, 272, 304, 317, 334, 336, 360, 360, 370, 376, 380, 388, 407, 411, 413, 413, 449, 457, 461, 473, 479, 481]}, "(ζ, ζ, 0)": {"ζ = 0": [0, 0, 0, 45, 45, 64, 68, 72, 72, 84, 94, 96, 97, 100, 101, 104, 118, 118, 166, 169, 171, 183, 184, 185, 185, 192, 215, 215, 215, 215, 238, 238, 252, 259, 319, 340, 340, 342, 346, 346, 354, 356, 356, 404, 411, 411, 418, 441, 441, 449, 471, 476, 476, 492], "ζ = 1/3*": [47, 47, 54, 54, 66, 68, 70, 70, 72, 77, 77, 79, 98, 120, 125, 125, 130, 130, 138, 138, 161, 161, 177, 177, 192, 192, 192, 195, 212, 223, 264, 267, 268, 268, 308, 308, 335, 351, 363, 363, 374, 374, 379, 384, 405, 405, 412, 412, 458, 460, 460, 468, 478, 478], "ζ = 1/2": [27, 33, 43, 51, 64, 67, 70, 70, 71, 76, 80, 99, 113, 117, 122, 129, 129, 132, 134, 148, 163, 165, 168, 173, 173, 179, 203, 218, 219, 220, 259, 264, 270, 272, 304, 317, 334, 336, 360, 360, 370, 376, 380, 388, 407, 411, 413, 413, 449, 457, 461, 473, 479, 481]}, "(0, 0, ζ)": {"ζ = 0": [0, 0, 0, 45, 45, 64, 72, 72, 84, 92, 94, 97, 97, 97, 101, 101, 118, 118, 166, 170, 171, 171, 183, 184, 185, 185, 215, 215, 215, 215, 238, 238, 252, 252, 340, 340, 342, 342, 346, 346, 356, 356, 356, 359, 411, 411, 441, 441, 449, 449, 470, 471, 476, 476], "ζ = 1/4*": [14, 14, 23, 39, 39, 59, 78, 78, 85, 92, 94, 94, 95, 95, 102, 102, 115, 115, 166, 169, 173, 173, 183, 183, 183, 184, 215, 215, 215, 215, 241, 241, 250, 250, 340, 340, 341, 341, 348, 348, 354, 354, 357, 359, 411, 411, 442, 442, 448, 448, 470, 471, 476, 476], "ζ = 1/2": [27, 27, 27, 27, 44, 44, 88, 88, 88, 88, 90, 90, 95, 95, 108, 108, 108, 108, 167, 167, 179, 179, 179, 179, 184, 184, 215, 215, 215, 215, 246, 246, 246, 246, 340, 340, 340, 340, 351, 351, 351, 351, 358, 358, 411, 411, 445, 445, 445, 445, 470, 470, 476, 476]}}, "density_of_states": {"bin_width_cm-1": 25, "percent_of_modes": [0, 6, 10, 7, 7, 5, 6, 7, 7, 1, 6, 0, 3, 5, 7, 3, 6, 3, 5, 4]}, "mean_frequency_cm-1": 235, "mean_frequency_by_element_cm-1": {"Ag": 81, "Zn": 186, "In": 175, "F": 278}, "debye_temperature_of_the_mean_frequency_K": 450, "widest_gap_cm-1": 23, "branch_groups": [{"branches": 30, "range_cm-1": [0, 224], "kinetic_energy_percent": {"F": 50, "Ag": 20, "In": 15, "Zn": 15}}, {"branches": 4, "range_cm-1": [238, 280], "kinetic_energy_percent": {"F": 90}}, {"branches": 20, "range_cm-1": [303, 492], "kinetic_energy_percent": {"F": 88}}], "zero_point_energy_meV_per_atom": 43.6, "vibrational_free_energy_meV_per_atom": {"50 K": 43, "100 K": 39, "200 K": 23, "298 K": -4, "600 K": -124, "1000 K": -341}, "vibrational_entropy_J_per_K_mol_atoms": {"50 K": 4.0, "100 K": 10.4, "200 K": 21.3, "298 K": 29.5, "600 K": 45.7, "1000 K": 58.2}, "isochoric_heat_capacity_J_per_K_mol_atoms": {"50 K": 6.3, "100 K": 12.3, "200 K": 19.1, "298 K": 21.8, "600 K": 24.1, "1000 K": 24.6}, "isochoric_specific_heat_at_298_K_J_per_g_K": 0.489, "mean_on_site_force_constant_N_per_m": {"Ag": 51, "Zn": 176, "In": 344, "F": 107}, "rms_displacement_along_one_axis_at_298_K_Å": {"Ag": 0.135, "Zn": 0.126, "In": 0.122, "F": 0.151}, "rms_displacement_along_one_axis_at_0_K_Å": {"Ag": 0.048, "Zn": 0.048, "In": 0.041, "F": 0.069}, "rms_displacement_by_axis_at_298_K_Å": {"Ag": {"c": 0.128, "perpendicular to c": 0.138}, "Zn": {"c": 0.152, "perpendicular to c": 0.111}, "In": {"c": 0.147, "perpendicular to c": 0.107}, "F": {"c": 0.164, "perpendicular to c": 0.144}}}, "structure": {"cell": {"a": 5.514, "c": 9.975}, "sites": [["Ag", "2b", 0, 0, 0], ["Zn", "2c", "1/3", "2/3", 0.25], ["In", "2d", "2/3", "1/3", 0.25], ["F", "12i", 0.0069, 0.3722, 0.1404]], "relaxed_in": "r²SCAN", "starting_structure": "a calculated one from the Alexandria database"}, "ground_state": {"method": "r²SCAN", "program": "dft", "energy_above_hull_meV_per_atom": 37, "magnetic_order": "none"}, "notes_on_the_results": {"notes": ["The zone's boundary is listed only where a wave doubles the cell. The softest mode there has 31% of its kinetic energy on F, 30% on In, 22% on Ag and 17% on Zn, and moves the atoms mostly perpendicular to c."]}, "run_times": {"this_property": ["r²SCAN single point (18 atoms, 144 k-points): 30 s on 4 vCPUs (AMD EPYC).", "r²SCAN single point, 47 runs: from 15 s (18 atoms, 144 k-points) to 55 s (36 atoms, 72 k-points) on 16 vCPUs (AMD EPYC), summing to 24 min.", "r²SCAN DFPT permittivity and Born charges with their ground state (18 atoms, 75 k-points, further k-points of its own for the field's response): 33 s on 16 vCPUs (AMD EPYC).", "phonopy, phonon spectrum and thermal properties from given force constants (18 atoms): 6 s on 4 vCPUs (AMD EPYC).", "phonopy, phonon density of states from given force constants (18 atoms): 3 s on 4 vCPUs (AMD EPYC).", "phonopy, phonon dispersion from given force constants (18 atoms): 2 s on 4 vCPUs (AMD EPYC).", "Together these used 6.6 vCPU-hours."]}}